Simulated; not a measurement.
{"title": "Ga(CH₃)₃(g) → Ga(CH₃)₂* + CH₃*, at a threefold atom at the trench's edge and the dimer atom that it bears (bare In and bare As) on InAs(001)-β2(2×4)", "sort": "dissociative adsorption", "process": "epitaxy on InAs from the vapour, or its doping, pretreatment or contamination", "equation": "Ga(CH₃)₃(g) → Ga(CH₃)₂* + CH₃*", "surface": "InAs(001)-β2(2×4): two As dimers on top and one in a trench. It is clean. The site is a threefold atom at the trench's edge and the dimer atom that it bears (In and As), which are bare. In the equation, * marks a group on the surface.", "molecules": ["trimethylgallium"], "series": [{"series": "dissociative adsorption, as the crystal changes (reaction: Ga(CH₃)₃(g) → Ga(CH₃)₂* + CH₃*; face: (001)-β2(2×4); cover of the other sites: none; site: a threefold atom at the trench's edge and the dimer atom that it bears)", "what_changes": "the crystal", "here": "InAs, at a threefold atom at the trench's edge and the dimer atom that it bears (bare In and bare As)"}, {"series": "dissociative adsorption, as the reaction changes (crystal: InAs; face: (001)-β2(2×4); cover of the other sites: none; at a threefold atom at the trench's edge and the dimer atom that it bears (bare In and bare As))", "what_changes": "the reaction", "here": "Ga(CH₃)₃(g) → Ga(CH₃)₂* + CH₃*"}, {"series": "dissociative adsorption, as the site changes (reaction: Ga(CH₃)₃(g) → Ga(CH₃)₂* + CH₃*; crystal: InAs; face: (001)-β2(2×4); cover of the other sites: none)", "what_changes": "the site", "here": "at a threefold atom at the trench's edge and the dimer atom that it bears (bare In and bare As)"}], "method": {"slab": "The slab has 7 atomic layers, and was built at the bulk's r²SCAN+rVV10 lattice constants. Its lowest two layers are held, as is the underside's ending of H on three dangling bonds in four. The top's reconstruction and cover were chosen, and weren't tested against others. For this record DFT relaxed all but the 56 held atoms of the slab's 124 (In₄₄As₅₆H₂₄), in a periodic cell of 17.20 by 17.20 Å at 90° (2.96 nm²) that is 27.5 Å high.", "dft": "Plane-wave PAW DFT in our DFT code, with a cutoff of 510 eV (around which the plane waves fade out), the single k-point (0.25, 0.25), Gaussian smearing of 0.02 eV and a dipole correction. Each gas is one molecule in a box, at the same cutoff. Structures were converged on r²SCAN+rVV10's own forces, to 0.03 eV/Å unless a doubt says otherwise, by our optimiser, in which a learned potential only chooses the next point. Each energy is then a single point with a search for lower electronic states, magnetic ones included. The values in HSE06-D3(BJ), rev-vdW-DF2 and RPBE are such single points on r²SCAN+rVV10's structures, and not those methods' own minima or saddles. RPBE has no dispersion term, so can put a state that dispersion binds, as it does a large adsorbed molecule, far too high.", "search": "Paths were searched with the potential PET-MAD (PET-MAD-S 1.6, learned from r²SCAN without spin), with D3(BJ) added. From 2 choices of reacting atoms it relaxed 104 poses with the bonds half made, tried to climb from 16 of them to saddles, and drove the bonds from 10 other starts, and found 17 paths, repeats included. The choices were of these sorts: Ga(CH₃)₂ goes to the In atom and CH₃ to the As atom; Ga(CH₃)₂ goes to the As atom and CH₃ to the In atom. 3 of the lowest paths were then tried in DFT. The record gives one that runs downhill from the gas if there is one, and otherwise the lowest, preferring those without side reactions. Each saddle has a negative curvature in DFT, and was followed down on both sides. A lower path, or another reaction altogether, may exist. Any barrier between the gas and the path's start wasn't searched for in DFT.", "zero_point_terms": "They are harmonic, from the vibrations of 19 atoms at and around the reacting bonds, with all the others held. Each is for r²SCAN+rVV10's own states, and needn't suit a method whose value is between others.", "warnings": "The optimiser's points go through the program's interface for dynamics, which can warn of a trajectory's energy whenever the search jumps to an unrelated structure. A real change of electronic state at a given structure shows against its single point, and is then listed as a doubt."}, "known_errors": ["This sort of step missed our check against measurements. Against 3 measured activation energies of hydrides' and HCl's sticking on Si(001) and Ge(001), with zero-point terms added and the lowest of our mechanisms for each, r²SCAN+rVV10 was off by 0.33 eV on average (98% of their mean size), and too low in each. On the same structures the error was 0.26 eV (77%) in HSE06-D3(BJ), 0.21 eV (62%) in rev-vdW-DF2, 0.19 eV (57%) in RPBE. An apparent activation energy of sticking is only a rough measure of the saddle's energy from the gas.", "In 94 random steps of this kind, a second search with two to four times the tries found a path more than 0.1 eV lower, or one with no barrier, in 6, where barriers averaged 1.0 eV. Six slower ones hadn't ended, and neither search can find a mechanism that wasn't among its routes.", "On our structures, mostly of non-metals, VASP's single points repeated 133 of r²SCAN+rVV10's barriers to 0.008 eV on average (1% of their mean size), and 159 reaction energies to 0.012 eV (1%). A finer k-mesh moved such values by under 0.01 eV on average (under 1%), and by 0.17 eV at most.", "Energies are electronic ones, extrapolated to no smearing, with no zero-point, thermal or entropy terms and no spin–orbit coupling. They hold for this slab and coverage, and the slab's size wasn't varied for this case."], "reacting_bonds": {"site_and_mechanism": "Ga(CH₃)₂ goes to the As atom and CH₃ to the In atom", "bonds_to_form": ["Ga125–As4", "C126–In14"], "bonds_to_break": ["Ga125–C126"]}, "outcome": "One saddle was found on the path.", "values": [{"quantity": "barrier", "definition": "The energy of the saddle less that of the path's start.", "eV": {"r²SCAN+rVV10": 0.0, "HSE06-D3(BJ)": 0.0, "rev-vdW-DF2": 0.03, "RPBE": 0.03}, "agreement": "The slab's 3 methods with dispersion span 0.03 eV.", "zero_point_term_to_add_eV": {"r²SCAN+rVV10": 0.0}}, {"quantity": "saddle's energy from the gas", "definition": "The energy of the saddle less that of the reactants apart. It's negative where the saddle lies below the gas's level.", "eV": {"r²SCAN+rVV10": -0.82, "HSE06-D3(BJ)": -0.92, "rev-vdW-DF2": -0.53, "RPBE": 0.28}, "agreement": "The slab's 3 methods with dispersion agree on the sign, and span 0.39 eV, or 48% of r²SCAN+rVV10's value. RPBE, without dispersion, has the opposite sign to r²SCAN+rVV10.", "zero_point_term_to_add_eV": {"r²SCAN+rVV10": 0.05}}, {"quantity": "reverse barrier", "definition": "The energy of the saddle less that of the path's end.", "eV": {"r²SCAN+rVV10": 0.36, "HSE06-D3(BJ)": 0.46, "rev-vdW-DF2": 0.39, "RPBE": 0.43}, "agreement": "The slab's 3 methods with dispersion span 0.10 eV, or 28% of r²SCAN+rVV10's value.", "zero_point_term_to_add_eV": {"r²SCAN+rVV10": 0.01}}, {"quantity": "largest rise", "definition": "Each method's own largest rise from one state to a later one, between the reactants and the products, among the states that it calculated. In r²SCAN+rVV10 it's from the path's start to the saddle.", "eV": {"r²SCAN+rVV10": 0.0, "HSE06-D3(BJ)": 0.0, "rev-vdW-DF2": 0.03, "RPBE": 0.28}, "agreement": "The slab's 3 methods with dispersion span 0.03 eV.", "zero_point_term_to_add_eV": {"r²SCAN+rVV10": 0.0}}, {"quantity": "adsorption energy", "definition": "The energy of the path's start less that of the reactants apart. It's negative where the gas binds, before it reacts. Only places near the reacting sites were searched.", "eV": {"r²SCAN+rVV10": -0.83, "HSE06-D3(BJ)": -0.92, "rev-vdW-DF2": -0.56, "RPBE": 0.25}, "agreement": "The slab's 3 methods with dispersion agree on the sign, and span 0.36 eV, or 43% of r²SCAN+rVV10's value. RPBE, without dispersion, has the opposite sign to r²SCAN+rVV10.", "zero_point_term_to_add_eV": {"r²SCAN+rVV10": 0.04}}, {"quantity": "reaction energy", "definition": "The energy of the path's end less that of the reactants apart. It's negative where the step releases energy. The product is the minimum in which this path ends, and may not be the lowest.", "eV": {"r²SCAN+rVV10": -1.18, "HSE06-D3(BJ)": -1.38, "rev-vdW-DF2": -0.92, "RPBE": -0.15}, "agreement": "The slab's 3 methods with dispersion agree on the sign, and span 0.46 eV, or 39% of r²SCAN+rVV10's value. RPBE, without dispersion, has the same sign as r²SCAN+rVV10.", "zero_point_term_to_add_eV": {"r²SCAN+rVV10": 0.04}}], "rate_constants": {"about": "log₁₀ of rates in s⁻¹ over one saddle at one site, by harmonic transition-state theory. Each takes its method's energies, and r²SCAN+rVV10's quantum vibrations of the atoms that the zero-point terms cover, with those under 50 cm⁻¹ raised to that. The spread is that of the methods with dispersion. It isn't the whole error, since tunnelling, other paths, anharmonic motion and the other atoms' entropy are left out. None is given where a barrier is too low for the theory, or from a molecule that the method binds by under 3kT. They haven't been checked against measurements, and aren't rates of growth or etching.", "tables": [{"of": "From the gas over the saddle. It's for a free site and an ideal gas at 1 Torr, and holds while adsorbed molecules mostly desorb again. None is given where they would mostly fill the site.", "rates": [{"celsius": 400, "log10_per_second": {"r²SCAN+rVV10": null, "HSE06-D3(BJ)": null, "rev-vdW-DF2": 2.9, "RPBE": -3.1}}, {"celsius": 550, "log10_per_second": {"r²SCAN+rVV10": 4.1, "HSE06-D3(BJ)": null, "rev-vdW-DF2": 2.4, "RPBE": -2.6}}, {"celsius": 700, "log10_per_second": {"r²SCAN+rVV10": 3.5, "HSE06-D3(BJ)": 4.0, "rev-vdW-DF2": 2.0, "RPBE": -2.2}, "spread_in_decades": 2.0}]}, {"of": "Backwards from the path's end over the saddle.", "rates": [{"celsius": 400, "log10_per_second": {"r²SCAN+rVV10": 8.4, "HSE06-D3(BJ)": 7.7, "rev-vdW-DF2": 8.2, "RPBE": 7.9}, "spread_in_decades": 0.7}, {"celsius": 550, "log10_per_second": {"r²SCAN+rVV10": 8.9, "HSE06-D3(BJ)": 8.3, "rev-vdW-DF2": 8.7, "RPBE": 8.5}, "spread_in_decades": 0.6}, {"celsius": 700, "log10_per_second": {"r²SCAN+rVV10": 9.2, "HSE06-D3(BJ)": 8.7, "rev-vdW-DF2": 9.1, "RPBE": 8.9}, "spread_in_decades": 0.5}]}]}, "states": {"about": "All of these are r²SCAN+rVV10's, unless a key names another method. An atom's number is its place in the cell, and a bonded neighbour is any atom within about 1.3 times the sum of the covalent radii, which at a saddle can be a mere contact. Energies count from the surface before the step, with any arriving gas far away. An imaginary wavenumber is from DFT's curvature along a direction that the optimiser's model gave, so its size is a lower limit. Bader's charges are left out where their basins were doubtful, and on a slab with covalent bonds between like atoms, where their signs can mislead. Löwdin's are on another scale, and are too positive by the electrons that their orbitals miss, as their mean shows. A slab's gap and edges are those of the whole thin slab at its k-points, surface states and underside included, so they aren't the material's own. Those points omit Γ, so they can overstate even the slab's gap, and serve only to compare states. Where a molecule has no bound empty level, its LUMO is a state of its box. The dipole is the whole cell's, and is positive where its positive end is on top.", "in_order": [{"state": "the surface before the step", "is": "a minimum", "bonded_neighbours_Å": {"As4": "As6 2.48, In14 2.59, In13 2.71", "In14": "As4 2.59, As31 2.61, As27 2.65"}, "loewdin_charges_e": {"As4": -0.12, "In14": 0.36, "mean of all atoms": 0.03}, "gap_eV": {"r²SCAN+rVV10": 1.1, "HSE06-D3(BJ)": 1.47}, "band_edges_from_the_vacuum_eV": {"r²SCAN+rVV10": {"highest_filled": -5.26, "lowest_empty": -4.15}, "HSE06-D3(BJ)": {"highest_filled": -5.45, "lowest_empty": -3.98}}, "dipole_e_Å": -0.65}, {"state": "the arriving gas", "is": "a molecule of GaC₃H₉", "lengths_Å": {"Ga125–C126": 1.96}, "bonded_neighbours_Å": {"Ga125": "C130 1.96, C126 1.96, C134 1.96", "C126": "H128 1.09, H129 1.09, H127 1.09, Ga125 1.96"}, "loewdin_charges_e": {"Ga125": 0.96, "C126": -0.8, "mean of all atoms": 0.03}, "homo_lumo_gap_eV": {"r²SCAN+rVV10": 5.45, "HSE06-D3(BJ)": 6.18}}, {"state": "the path's start", "is": "a minimum", "energy_eV": -0.83, "lengths_Å": {"Ga125–As4": 2.68, "C126–In14": 2.53, "Ga125–C126": 2.14}, "bonded_neighbours_Å": {"As4": "As6 2.47, In14 2.66, In13 2.71, Ga125 2.68", "In14": "C126 2.53, As31 2.61, As4 2.66, As27 2.67, Ga125 2.90", "Ga125": "C134 1.95, C130 1.97, C126 2.14, As4 2.68, In14 2.90", "C126": "H129 1.09, H128 1.10, H127 1.10, Ga125 2.14, In14 2.53"}, "loewdin_charges_e": {"As4": -0.11, "In14": 0.43, "Ga125": 0.7, "C126": -0.76, "mean of all atoms": 0.03}, "gap_eV": {"r²SCAN+rVV10": 1.12, "HSE06-D3(BJ)": 1.49}, "dipole_e_Å": -0.5, "other_bonds_since_the_reactants": "In14–Ga125 formed"}, {"state": "the saddle", "is": "a saddle", "energy_eV": -0.82, "lengths_Å": {"Ga125–As4": 2.59, "C126–In14": 2.41, "Ga125–C126": 2.26}, "angles_deg": {"C126–Ga125–As4": 108, "Ga125–C126–In14": 76}, "imaginary_wavenumber_per_cm": 20, "bonded_neighbours_Å": {"As4": "As6 2.47, Ga125 2.59, In14 2.68, In13 2.71", "In14": "C126 2.41, As31 2.61, As27 2.67, As4 2.68, Ga125 2.87", "Ga125": "C134 1.95, C130 1.96, C126 2.26, As4 2.59, In14 2.87", "C126": "H129 1.09, H127 1.10, H128 1.10, Ga125 2.26, In14 2.41"}, "loewdin_charges_e": {"As4": -0.12, "In14": 0.43, "Ga125": 0.7, "C126": -0.76, "mean of all atoms": 0.03}, "gap_eV": {"r²SCAN+rVV10": 1.13, "HSE06-D3(BJ)": 1.49}, "dipole_e_Å": -0.42}, {"state": "the path's end", "is": "a minimum", "energy_eV": -1.18, "lengths_Å": {"Ga125–As4": 2.48, "C126–In14": 2.17, "Ga125–C126": 5.85}, "bonded_neighbours_Å": {"As4": "As6 2.47, Ga125 2.48, In13 2.68, In14 2.73", "In14": "C126 2.17, As31 2.66, As27 2.71, As4 2.73", "Ga125": "C134 1.95, C130 1.96, As4 2.48, As3 2.94", "C126": "H127 1.09, H129 1.09, H128 1.09, In14 2.17"}, "loewdin_charges_e": {"As4": -0.13, "In14": 0.49, "Ga125": 0.64, "C126": -0.75, "mean of all atoms": 0.03}, "gap_eV": {"r²SCAN+rVV10": 1.11, "HSE06-D3(BJ)": 1.47}, "dipole_e_Å": -0.25, "other_bonds_since_the_reactants": "As3–Ga125 formed"}]}, "structures": {"about": "Positions in Å of the reacting groups and the atoms that hold them, with the vacuum along +z. The slab is periodic in its plane, so two bonded atoms may be printed a cell apart. The minima and saddles are r²SCAN+rVV10's.", "the path's start": "As3 4.45 7.34 16.23; As4 8.59 7.40 16.17; As6 8.66 9.87 16.26; In13 6.50 6.66 14.60; In14 10.41 6.64 14.38; As27 10.86 4.29 13.20; As31 10.94 8.62 12.78; Ga125 10.88 6.51 17.24; C126 12.47 6.79 15.84; H127 13.11 6.35 16.61; H128 12.81 6.27 14.93; H129 12.75 7.84 15.75; C130 10.44 4.61 17.46; H131 11.34 3.99 17.41; H132 9.95 4.43 18.42; H133 9.75 4.26 16.68; C134 11.24 7.86 18.61; H135 11.34 8.85 18.16; H136 10.44 7.89 19.34; H137 12.18 7.62 19.12", "the saddle": "As3 4.44 7.34 16.23; As4 8.57 7.42 16.13; As6 8.66 9.89 16.25; In13 6.48 6.65 14.59; In14 10.49 6.64 14.43; As27 10.86 4.29 13.21; As31 10.95 8.62 12.79; Ga125 10.69 6.50 17.30; C126 12.43 6.71 15.86; H127 12.89 6.09 16.64; H128 12.90 6.32 14.95; H129 12.76 7.74 15.99; C130 10.28 4.59 17.49; H131 11.20 4.00 17.56; H132 9.69 4.42 18.38; H133 9.71 4.22 16.63; C134 11.24 7.85 18.60; H135 11.33 8.83 18.13; H136 10.51 7.91 19.40; H137 12.21 7.58 19.03", "the path's end": "As3 4.55 7.38 16.16; As4 8.60 7.41 15.95; As6 8.63 9.87 16.24; In13 6.54 6.74 14.36; In14 10.87 6.58 14.70; As27 10.86 4.30 13.23; As31 10.93 8.51 12.88; Ga125 6.98 6.70 17.69; C126 12.58 6.55 16.04; H127 12.48 5.73 16.75; H128 13.49 6.41 15.45; H129 12.64 7.49 16.57; C130 6.78 4.75 17.65; H131 7.68 4.28 18.07; H132 5.92 4.44 18.23; H133 6.66 4.38 16.63; C134 6.66 8.01 19.10; H135 6.57 9.01 18.69; H136 5.75 7.76 19.64; H137 7.50 7.99 19.79"}, "run_times": ["relaxations with the learned potential PET-MAD and D3(BJ) (124 atoms): 26 s on 8 vCPUs (AMD EPYC).", "search for the step's paths with the learned potential PET-MAD and D3(BJ) (137 atoms): 3,465 s on 16 vCPUs (AMD EPYC).", "r²SCAN+rVV10 relaxation in our DFT code, with the learned potential PET-MAD choosing the steps, 3 runs (124 to 137 atoms): 107 to 1,088 s each on 16 vCPUs (AMD EPYC, Intel Xeon).", "r²SCAN+rVV10 single point in our DFT code, with a search for lower electronic states, 6 runs (124 to 137 atoms): 218 to 615 s each on 16 vCPUs (AMD EPYC, Intel Xeon).", "r²SCAN+rVV10 relaxation of a molecule in our DFT code, with the learned potential PET-MAD choosing the steps (13 atoms): 19 s on 8 vCPUs (AMD EPYC).", "r²SCAN+rVV10 single point of a molecule in our DFT code, with a search for lower electronic states (13 atoms): 30 s on 8 vCPUs (AMD EPYC).", "r²SCAN+rVV10 search for saddles and their ends in our DFT code, with the learned potential PET-MAD choosing the steps (137 atoms): 3,758 s on 16 vCPUs (AMD EPYC).", "rev-vdW-DF2 single point of a molecule in our DFT code, with a search for lower electronic states (13 atoms): 15 s on 8 vCPUs (AMD EPYC).", "RPBE single point of a molecule in our DFT code, with a search for lower electronic states (13 atoms): 14 s on 8 vCPUs (AMD EPYC).", "HSE06-D3(BJ) single point of a molecule in our DFT code, with a search for lower electronic states (13 atoms): 25 s on 8 vCPUs (AMD EPYC).", "rev-vdW-DF2 single point in our DFT code, with a search for lower electronic states (124 atoms): 139 s on 16 vCPUs (AMD EPYC).", "RPBE single point in our DFT code, with a search for lower electronic states (124 atoms): 146 s on 16 vCPUs (AMD EPYC).", "HSE06-D3(BJ) single point in our DFT code, with a search for lower electronic states (124 atoms): 46 s on one H200.", "rev-vdW-DF2 single points on 3 structures in our DFT code, with a search for lower electronic states (137 atoms): 844 s on 16 vCPUs (AMD EPYC).", "RPBE single points on 3 structures in our DFT code, with a search for lower electronic states (137 atoms): 1,302 s on 16 vCPUs (Intel Xeon).", "HSE06-D3(BJ) single points on 3 structures in our DFT code, with a search for lower electronic states (137 atoms): 151 s on one H100.", "r²SCAN+rVV10 force constants by finite differences in our DFT code, 4 runs (124 to 137 atoms): 1,673 to 8,385 s each on 16 vCPUs (AMD EPYC, Intel Xeon).", "r²SCAN+rVV10 force constants by finite differences in our DFT code (13 atoms): 217 s on 8 vCPUs (AMD EPYC)."]}